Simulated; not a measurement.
{"formula": "C12H10Br2FeN2O6", "space_group": "P2_1/c", "property": "magnetic ground state among collinear orders", "method": {"name": "r²SCAN+rVV10", "program": "dft", "known_error": "On insulators without a U in our tests, it told rightly whether a magnet has a net moment or is an antiferromagnet in 124 of 135, missed measured ordered moments by 0.4 μB on average, and gave an order to 9 of 22 that really have none. Its competing phases and elements may have used one too. Put on one zero, their energies agreed within 0.13 meV per atom in nine of ten, but about one magnetic run in fifty ended in another state."}, "notes": ["The moments are spins alone, and a site's is that within a sphere whose radius is about 0.4 of its atom's shortest bond.", "A label such as O1 counts that element's sites, in the structure's order.", "Without a U, the gap in r²SCAN+rVV10 of a compound with moments on an open d shell can be several times too narrow."], "caution": "Some of these results are doubtful; see the notes after them.", "structure": {"cell": {"a": 10.179, "b": 9.935, "c": 6.927, "beta": 96.14}, "sites": [["N", "4e", 0.1485, 0.1502, 0.9843], ["H", "4e", 0.0139, 0.2068, 0.3736], ["H", "4e", 0.1611, 0.7296, 0.4607], ["H", "4e", 0.1687, 0.6243, 0.2877], ["H", "4e", 0.2994, 0.0204, 0.0851], ["H", "4e", 0.3947, 0.057, 0.6017], ["Fe", "2a", 0, 0, 0], ["C", "4e", 0.1138, 0.2227, 0.4398], ["C", "4e", 0.1533, 0.5262, 0.9328], ["C", "4e", 0.1989, 0.1146, 0.4796], ["C", "4e", 0.2735, 0.125, 0.0575], ["C", "4e", 0.3268, 0.1393, 0.5655], ["C", "4e", 0.3642, 0.2278, 0.0976], ["O", "4e", 0.0696, 0.5459, 0.7881], ["O", "4e", 0.1407, 0.6355, 0.4178], ["O", "4e", 0.2016, 0.6186, 0.0438], ["Br", "4e", 0.4623, 0.6838, 0.2976]], "relaxed_in": "r²SCAN+rVV10", "starting_structure": "a measured one from the Crystallography Open Database"}, "values": {"magnetic_order": "ferromagnetic", "kind_of_order_is_decided_in_this_method": false, "net_moment_μB_per_formula_unit": 4.0, "magnetisation_T": 0.13, "site_moments_μB": {"Fe": 3.55, "O1": 0.03}, "list_of_orders": [{"order": "spins opposed in none of the Fe–Fe pairs at 6.06 Å, none at 6.93 Å and all at 10.18 Å", "energy_meV_per_magnetic_atom": -0.1}, {"order": "parallel spins", "energy_meV_per_magnetic_atom": 0}, {"order": "spins opposed in half of the Fe–Fe pairs at 6.06 Å, none at 6.93 Å and all at 10.18 Å", "energy_meV_per_magnetic_atom": 0.6}, {"order": "spins opposed in half of the Fe–Fe pairs at 6.06 Å, all at 6.93 Å and all at 10.18 Å", "energy_meV_per_magnetic_atom": 0.6}, {"order": "spins opposed in all of the Fe–Fe pairs at 6.06 Å, none at 6.93 Å and all at 10.18 Å", "energy_meV_per_magnetic_atom": 1.3}]}, "ground_state": {"method": "r²SCAN+rVV10", "program": "dft", "energy_above_hull_meV_per_atom": 238}, "notes_on_the_results": {"notes": ["By their coarse meshes of k-points, the list's energies can be several meV off.", "Its volume ends 5% smaller than in the measured structure from which it began. The calculation leaves out thermal and zero-point expansion.", "The magnetic order is undecided, since the lowest states are too close to rank with confidence. One of them has opposed spins and no net moment, and the values are for another.", "No state is clearly lower than this one, of those found from nine collinear starts. The list's distances and energies, per Fe, are from rougher runs with fewer k-points, on the structure relaxed from parallel spins. With the full k-points, and relaxed only where that promised a gain, the best other state lies 0.1 meV per Fe lower. That is so slight that parallel spins are shown by convention. The list leaves out further states, from +0.6 up."]}}